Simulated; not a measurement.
{"formula": "KBrO3", "space_group": "R3m", "property": "spontaneous polarisation and its reversal", "method": {"name": "r²SCAN, with a search for a non-polar structure from which the Berry phase could be followed, at 0 K", "program": "The DFT code, with our own scripts for that search", "known_error": "In our tests on eight crystals a second program repeated the reference's energy within about 4 meV per atom, but those references all had sound paths to their crystals, and lay less than 200 meV per atom above them."}, "notes": ["The reference was relaxed with its symmetry held, and is given with its own axes, origin and order of sites.", "The search went on to far references, which take a large shear, or a shift of over 1.2 Å for some atom or 0.56 Å as a root mean square.", "References were sought only in the crystal's primitive cell. An antipolar order that needs a larger cell wasn't tried, and could lie far lower, even below the crystal.", "The remaining notes are on the crystal's structure and ground state.", "The gap in r²SCAN is typically 20 to 30% too narrow, by our tests."], "caution": "Some of these results are doubtful; see the notes after them.", "values": {"spontaneous_polarisation_μC_per_cm2": null, "switching_barrier_upper_bound_meV_per_atom": null, "polar_well_depth_upper_bound_meV_per_atom": null, "ideal_switching_field_upper_bound_MV_per_cm": null, "reference_energy_above_the_crystal_meV_per_atom": 536, "reference_structure": {"space_group": "Pm-3m", "cell": {"a": 3.988}, "sites": [["K", "1a", 0, 0, 0], ["Br", "1b", 0.5, 0.5, 0.5], ["O", "3c", 0, 0.5, 0.5]]}}, "structure": {"cell": {"a": 5.955, "c": 8.268}, "sites": [["K", "3a", 0, 0, 0], ["Br", "3a", 0, 0, 0.4918], ["O", "9b", 0.1468, 0.8532, 0.4081]], "relaxed_in": "r²SCAN", "starting_structure": "a measured one from the Crystallography Open Database"}, "ground_state": {"method": "r²SCAN", "program": "dft", "energy_above_hull_meV_per_atom": 145, "magnetic_order": "none"}, "notes_on_the_results": {"notes": ["No polarisation or barrier is given. The reference is a non-polar structure halfway to the reversed crystal, but it has no gap, or one under 0.15 eV, in r²SCAN (whose gaps are usually too narrow). Each atom is taken straight to a nearby place of its kind in the reversed copy, so routes on which a group turns far, and most on which layers slide, aren't tried.", "The reference lies so high that it says little of how firmly the crystal is polar, and no depth is given for the polar well.", "A far one, in space group Cmmm, lies 692 meV per atom above the crystal. It gives no polarisation, since it has no gap, or one under 0.15 eV, in r²SCAN (whose gaps are usually too narrow)."]}, "run_times": {"this_property": ["r²SCAN relaxation, 3 runs (5 atoms): from 8 s (686 k-points, 4 steps) to 12 s (108 k-points, 9 steps) on 4 vCPUs (AMD EPYC), summing to 29 s.", "r²SCAN relaxation, 2 runs (5 atoms, 7 steps): 10 s (972 k-points) and 11 s (448 k-points) on 16 vCPUs (AMD EPYC).", "r²SCAN single point (5 atoms, 1,372 k-points): 5 s on 4 vCPUs (AMD EPYC).", "Together these used 7.9 vCPU-minutes."]}}